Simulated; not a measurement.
{"formula": "Gd(C2O4)Cl·3H2O", "space_group": "P2_1/c", "property": "effective masses", "method": {"name": "r²SCAN+rVV10 without spin–orbit coupling or phonons, as the bare bands' conductivity masses, averaged over each edge's carriers at 300 K", "program": "The DFT code and BoltzTraP2 26.3.1"}, "notes": ["A carrier's mass is the harmonic mean over directions.", "The distance to the next band is the least at one k-point, among the states within 0.1 eV of the edge.", "A density-of-states mass is that of one band with both spins which would hold as many carriers.", "Spin–orbit coupling on its heavy atoms can change the masses markedly.", "The moments are held in their order, which a real crystal may have lost at 300 K. Another order, even of nearly the same energy, can halve or double a heavy mass.", "Values are capped at 50 mₑ. A heavier mass is only rough, and the interpolation's noise can make it far too light.", "Coordinates of k are in the reciprocal axes of the conventional cell.", "The remaining notes are on the crystal's structure and ground state.", "The gap in r²SCAN+rVV10 is typically 20 to 30% too narrow, by our tests.", "r²SCAN+rVV10 can choose the wrong magnetic order, or give one to a crystal that really has none."], "caution": "Some of these results are doubtful; see the notes after them.", "structure": {"cell": {"a": 5.807, "b": 15.25, "c": 8.805, "beta": 114.96}, "sites": [["Gd", "4e", 0.193, 0.1072, 0.1726], ["H", "4e", 0.0412, 0.6139, 0.7016], ["H", "4e", 0.1141, 0.6307, 0.1141], ["H", "4e", 0.1607, 0.1646, 0.5013], ["H", "4e", 0.1882, 0.179, 0.8398], ["H", "4e", 0.2354, 0.7343, 0.3542], ["H", "4e", 0.2477, 0.7248, 0.5319], ["C", "4e", 0.3907, 0.5314, 0.4514], ["C", "4e", 0.4081, 0.5391, 0.964], ["O", "4e", 0.0595, 0.1332, 0.3976], ["O", "4e", 0.0799, 0.152, 0.8863], ["O", "4e", 0.1315, 0.721, 0.4134], ["O", "4e", 0.1973, 0.5256, 0.4811], ["O", "4e", 0.2416, 0.5306, 0.8159], ["O", "4e", 0.4195, 0.5825, 0.3506], ["O", "4e", 0.4381, 0.6039, 0.0567], ["Cl", "4e", 0.4386, 0.2267, 0.7244]], "relaxed_in": "r²SCAN+rVV10", "starting_structure": "a calculated one from the Materials Project"}, "values": {"electron_mass_mₑ": 7.4, "electron_masses_by_direction_mₑ": {"along c": 2.8, "along b": 31, "normal to the bc plane": "over 50"}, "electron_mass_within_layers_mₑ": 5.3, "electron_density_of_states_mass_mₑ": 7.8, "effective_density_of_conduction_states_at_300_K_per_cm3": 5.5e+20, "conduction_bottom_at": "zone-boundary point k = (0.5, 0, 0)", "distance_to_the_next_conduction_band_of_its_spin_eV": 0.0, "distance_to_the_conduction_bottom_of_the_other_spin_eV": 0.03, "hole_mass_mₑ": 11, "hole_masses_by_direction_mₑ": {"along b": 4.9, "at 12° from c": 16, "at 12° from the normal to the bc plane": "over 50"}, "hole_mass_within_layers_mₑ": 25, "hole_density_of_states_mass_mₑ": 9.4, "effective_density_of_valence_states_at_300_K_per_cm3": 7.2e+20, "valence_top_at": "Γ", "distance_to_the_next_valence_band_of_its_spin_eV": 0.0, "distance_to_the_valence_top_of_the_other_spin_eV": 0.01}, "ground_state": {"method": "r²SCAN+rVV10", "program": "dft", "energy_above_hull_meV_per_atom": 17, "magnetic_order": "ferromagnetic", "kind_of_order_is_decided_in_this_method": false}, "notes_on_the_results": {"notes": ["Electrons, whose edge lies at the zone-boundary point k = (0.5, 0, 0): 2.79 mₑ along c, 30.6 along b and 64 normal to the bc plane, with a harmonic mean of 7.38. Within the layers the mass runs from 2.79 mₑ along c to 64 normal to the bc plane, with a harmonic mean of 5.35, or 5.29 with the heavier counted as 50. Their density-of-states mass, that of one band with both spins which would hold as many carriers as all their valleys do, is 7.82 mₑ. At the edge's own wavevector, the next band of its spin lies 0.04 eV higher. Among the states within 0.1 eV of the edge, that vertical distance falls to zero. The other spin's edge lies about 0.03 eV higher.", "Holes, whose edge lies at Γ: 4.92 mₑ along b, 15.7 at 12° from c and 58 at 12° from the normal to the bc plane, with a harmonic mean of 10.6. Within the layers the mass runs from 15.7 mₑ at 12° from c to 58 at 12° from the normal to the bc plane, with a harmonic mean of 24.7, or 23.9 with the heavier counted as 50. Their density-of-states mass, that of one band with both spins which would hold as many carriers as all their valleys do, is 9.40 mₑ. At the edge's own wavevector, the next band of its spin lies 0.08 eV lower. Among the states within 0.1 eV of the edge, that vertical distance falls to zero. The other spin's edge lies about 0.01 eV lower.", "The remaining notes are on the crystal's structure and ground state.", "The magnetic order is undecided, since the lowest states are too close to rank with confidence."], "on_the_method": {"known_error": "We have no test on magnets or on bands as narrow as its electrons' and holes', whose masses depend strongly on the functional, and whose real carriers often hop as small polarons."}}, "run_times": {"this_property": ["r²SCAN+rVV10 single point with band energies, 8 runs (68 atoms, 60 k-points, spin-polarised): from 27 s (bands at 2 k-points) to 3.6 min (bands at 206 k-points) on 16 vCPUs (AMD EPYC), summing to 20 min.", "BoltzTraP2, band interpolation and Boltzmann transport (68 atoms, 17 bands, 348 irreducible k-points): 4 s on 4 vCPUs (Intel Xeon).", "Together these used 5.5 vCPU-hours."]}}